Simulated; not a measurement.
{"material": "amorphous SiO₂/largely crystalline HfO₂ with an oxide layer of 75% Yb and 25% Mg", "family": "dipole layers between amorphous silica and largely crystalline hafnia", "design": {"dopant": "Mg", "codopant": "Yb", "share": 75}, "added_cations_1e14_per_cm2": {"Mg": 1.81, "Yb": 5.44}, "method": "Learned potentials made this structure. NEP89 quenched the two films, and PET-MAD relaxed them, and then, with every mass set to 25 u, melted the middle of the stack at 5000 K, held it at 3200 K for 4.5 ps, cooled it to 1400 K in 9 ps and then to 100 K, and relaxed it. r²SCAN in VASP at 420 eV (PAW, Γ point, dipole correction) then relaxed it for up to 12 steps, towards 0.12 eV/Å. Atoms tagged 0 stayed where the potentials put them, and those tagged 2 moved as one body. A threshold shift is the vacuum step of a blank, which is the same stack with a layer of HfO₂, less this stack's. The learned potential is poor for open 4f shells, so it melted Lu in place of Yb, and only the DFT relaxation tells the two apart. There Yb is trivalent, with its 4f electrons held in the core, so their levels are left out of the gap. Our DFT code has no PAW file of Eu, Gd or Yb with 4f in the core, so VASP calculated these cells. The undoped ones are our DFT code's.", "check_against_measurements": "This method missed its check: for six elements, differences between mean shifts were 0.32 V off, where 0.25 was allowed and predicting no change gives 0.44. That supports a large change's direction, and not its size. The other quantities are unchecked. No measured shift was compared for Yb.", "limits": "There is no silicon channel, gate metal or fixed charge, and the layer was put at the interface by hand. The potentials have no explicit long-range electrostatics. PET-MAD's energies favour large dipoles more than r²SCAN's do, so it probably exaggerates differences between layers. The slab's free faces can set its gap. The melt's height is fixed by an assumed volume for each oxide, which the added thickness mostly repeats.", "note": "This is one small glass. Its step scatters from glass to glass by 0.6 to 1.2 V, depending on the layer, so only the mean of many is a prediction. A state's shares are of its weight inside VASP's PAW spheres, and another division would give other shares.", "zero_of_the_shifts": "The blank only adds HfO₂ to HfO₂, which should shift nothing, yet its vacuum step lies 0.26 ± 0.05 V from that of the stack with no layer, for an unknown cause. So the zero of these shifts is unsure by about that much, and those from the blank were mostly more negative than the measured ones.", "threshold_shift_of_all_cells_V": {"mean": -0.277, "standard_error": 0.067, "cells": 126, "mean_from_the_stack_with_no_layer": -0.003}, "r2SCAN": {"vacuum_step_hafnia_less_silica_eV": -0.922, "slab_gap_eV": 4.13, "highest_filled_state_shares": {"O": 0.93, "Si": 0.0, "Hf": 0.07, "Yb": 0.0, "Mg": 0.0}, "lowest_empty_state_shares": {"O": 0.22, "Si": 0.0, "Hf": 0.7, "Yb": 0.08, "Mg": 0.0}, "threshold_shift_V": -0.67, "largest_force_left_eV_per_angstrom": 0.128, "dopants": {"Mg": {"effective_coordination_number": 3.6, "oxygen_bond_angstrom": 1.995, "share_of_its_oxygens_on_Si": 0.88, "share_of_its_oxygens_on_Hf": 0.12}, "Yb": {"effective_coordination_number": 5.55, "oxygen_bond_angstrom": 2.227, "share_of_its_oxygens_on_Si": 0.46, "share_of_its_oxygens_on_Hf": 0.62}}, "Si_O_Si_bridges": 41, "oxygens_on_one_Si": 14, "O_O_bonds": 0}, "structure_from_the_learned_potentials": {"cell_angstrom": [10.5, 10.5, 29.0], "elements": "O O O Si O O Si O O Si Si Si O O Si Si O Si O Si O Si Si Si O O Si O Si O O O Si Si O O Si O O Si O O Si O O O O O O O O O O Si O Si Si O O Si O O O O O O O O Si O O O O O O O Hf Hf Hf Hf Hf Hf O Hf O Hf O O O O Hf O Hf O O O Hf O O Hf O O O O O O Hf Hf O O O O Hf Hf O O O O O O O O O O Hf O O O O O Hf Hf Hf Hf O Hf O Hf O O O O O Hf O O O O Yb Mg Yb Yb O Yb O O Yb O Yb O Mg O O", "tags": "1001000010000011101111011111001000101000010000101111001100011000011101012112222121111112122211222211221111112121212121112122212122112222121212211111111111111111111", "positions_angstrom": [[1.605, 9.949, 13.096], [1.394, 6.51, 7.701], [8.62, 4.161, 5.444], [0.653, 6.454, 11.268], [8.257, 10.079, 8.983], [5.277, 7.773, 5.915], [3.845, 8.242, 6.483], [9.301, 0.424, 6.882], [4.753, 8.396, 10.367], [4.896, 7.31, 9.194], [1.675, 0.043, 9.069], [8.517, 4.153, 8.572], [9.757, 8.275, 7.615], [2.667, 0.768, 8.032], [7.406, 0.672, 10.04], [5.742, 2.924, 14.377], [5.154, 2.441, 12.932], [6.628, 7.547, 6.769], [4.418, 6.02, 10.071], [2.561, 0.296, 12.115], [4.297, 2.525, 10.391], [10.201, 7.765, 13.838], [4.367, 3.67, 6.486], [5.359, 9.465, 11.396], [8.322, 0.502, 11.339], [7.5, 6.24, 12.312], [7.631, 4.866, 11.513], [0.102, 6.981, 9.825], [2.022, 5.938, 6.318], [6.277, 7.185, 8.336], [9.511, 6.703, 14.869], [3.202, 4.806, 6.352], [3.911, 0.792, 7.022], [8.727, 9.536, 7.533], [6.737, 2.142, 9.541], [3.847, 7.892, 8.087], [8.835, 3.204, 13.84], [3.892, 2.138, 6.064], [4.679, 3.568, 8.076], [0.535, 7.675, 8.421], [0.061, 2.708, 6.612], [8.481, 3.817, 12.412], [7.195, 4.681, 6.114], [7.486, 8.92, 6.701], [1.434, 8.998, 8.665], [0.747, 5.16, 5.602], [5.163, 2.182, 15.722], [3.81, 9.864, 6.241], [4.347, 6.986, 12.815], [5.918, 0.094, 10.432], [6.738, 9.275, 14.724], [2.374, 1.807, 12.655], [7.202, 4.192, 7.652], [10.064, 4.243, 6.263], [6.117, 4.265, 11.348], [3.706, 6.176, 11.559], [5.148, 2.332, 9.004], [7.341, 6.294, 6.053], [0.371, 0.977, 8.868], [4.817, 3.403, 11.656], [2.239, 0.138, 10.554], [2.702, 7.331, 5.729], [9.688, 4.899, 7.714], [8.979, 2.593, 8.688], [5.714, 4.137, 5.636], [2.247, 6.872, 11.379], [3.593, 4.52, 11.967], [8.281, 4.864, 10.009], [9.943, 1.676, 7.736], [6.588, 8.827, 12.204], [5.21, 1.019, 8.017], [4.065, 10.0, 12.343], [9.903, 0.782, 23.556], [2.562, 8.651, 17.484], [5.29, 7.466, 18.26], [1.154, 3.175, 21.54], [2.906, 4.592, 22.022], [1.154, 1.93, 23.128], [8.159, 7.174, 23.132], [6.466, 1.907, 17.41], [6.406, 4.593, 22.021], [6.377, 8.781, 16.554], [0.216, 5.272, 17.182], [8.471, 7.843, 19.474], [1.086, 0.02, 18.174], [3.624, 6.934, 17.217], [8.191, 8.682, 17.708], [8.165, 8.424, 21.549], [2.719, 10.326, 15.384], [1.155, 5.703, 21.741], [9.906, 9.838, 22.034], [1.157, 8.424, 21.548], [4.83, 8.981, 19.414], [2.584, 5.694, 15.956], [9.91, 8.471, 23.511], [2.905, 8.472, 23.504], [8.155, 1.927, 23.126], [2.903, 3.225, 23.497], [2.48, 2.178, 16.549], [8.113, 3.863, 19.303], [9.904, 3.223, 23.502], [4.654, 0.454, 21.738], [10.408, 7.139, 19.358], [9.371, 9.14, 13.733], [6.616, 9.445, 19.928], [4.458, 7.938, 15.635], [3.474, 3.81, 15.885], [0.981, 5.435, 19.085], [4.657, 5.707, 21.733], [4.831, 2.066, 18.568], [6.403, 3.224, 23.492], [2.657, 4.373, 19.86], [2.903, 9.841, 22.031], [0.672, 5.415, 15.244], [2.91, 6.03, 23.55], [5.071, 4.377, 14.636], [8.157, 0.45, 21.742], [2.43, 6.85, 19.013], [7.359, 2.578, 14.424], [10.057, 0.497, 15.931], [2.905, 0.784, 23.553], [9.958, 4.374, 19.895], [1.153, 0.452, 21.743], [4.652, 3.18, 21.538], [6.405, 9.841, 22.03], [4.21, 4.723, 17.572], [6.407, 6.03, 23.549], [1.238, 7.39, 14.347], [8.161, 3.175, 21.54], [8.158, 5.703, 21.738], [2.911, 0.24, 17.26], [4.481, 3.797, 19.359], [4.654, 1.93, 23.122], [4.658, 7.176, 23.128], [9.906, 6.028, 23.554], [9.907, 4.59, 22.026], [8.133, 5.973, 18.677], [1.157, 7.175, 23.133], [7.396, 0.364, 16.617], [6.408, 8.472, 23.502], [4.918, 10.092, 17.647], [4.656, 8.429, 21.546], [6.403, 0.784, 23.551], [1.305, 8.749, 19.261], [6.298, 4.42, 19.931], [6.837, 6.886, 15.856], [8.111, 1.879, 18.756], [2.99, 9.727, 19.914], [9.34, 0.204, 17.927], [8.545, 9.14, 11.877], [8.258, 5.607, 16.553], [8.39, 0.306, 14.65], [9.388, 4.206, 14.988], [1.184, 1.272, 14.685], [10.199, 7.428, 12.219], [7.305, 3.77, 17.32], [6.312, 7.27, 13.751], [9.826, 9.51, 19.795], [3.034, 8.592, 14.098], [1.733, 3.786, 14.508], [1.809, 3.658, 12.489], [9.762, 1.903, 13.715], [0.598, 4.952, 11.775]]}, "structure_after_r2SCAN": {"cell_angstrom": [10.5, 10.5, 29.0], "elements": "O O O Si O O Si O O Si Si Si O O Si Si O Si O Si O Si Si Si O O Si O Si O O O Si Si O O Si O O Si O O Si O O O O O O O O O O Si O Si Si O O Si O O O O O O O O Si O O O O O O O Hf Hf Hf Hf Hf Hf O Hf O Hf O O O O Hf O Hf O O O Hf O O Hf O O O O O O Hf Hf O O O O Hf Hf O O O O O O O O O O Hf O O O O O Hf Hf Hf Hf O Hf O Hf O O O O O Hf O O O O Yb Mg Yb Yb O Yb O O Yb O Yb O Mg O O", "tags": "1001000010000011101111011111001000101000010000101111001100011000011101012112222121111112122211222211221111112121212121112122212122112222121212211111111111111111111", "positions_angstrom": [[1.644, 9.922, 13.068], [1.394, 6.51, 7.701], [8.62, 4.161, 5.444], [0.642, 6.396, 11.222], [8.257, 10.079, 8.983], [5.277, 7.773, 5.915], [3.845, 8.242, 6.483], [9.301, 0.424, 6.882], [4.712, 8.408, 10.339], [4.896, 7.31, 9.194], [1.675, 0.043, 9.069], [8.517, 4.153, 8.572], [9.757, 8.275, 7.615], [2.667, 0.768, 8.032], [7.412, 0.657, 10.057], [5.865, 2.87, 14.294], [5.229, 2.394, 12.869], [6.628, 7.547, 6.769], [4.435, 6.006, 10.049], [2.605, 0.266, 12.093], [4.288, 2.514, 10.376], [10.254, 7.714, 13.801], [4.367, 3.67, 6.486], [5.373, 9.434, 11.369], [8.317, 0.44, 11.368], [7.529, 6.184, 12.332], [7.637, 4.84, 11.484], [0.076, 6.966, 9.802], [2.022, 5.938, 6.318], [6.277, 7.185, 8.336], [9.618, 6.664, 14.874], [3.202, 4.806, 6.352], [3.911, 0.792, 7.022], [8.727, 9.536, 7.533], [6.741, 2.131, 9.552], [3.847, 7.892, 8.087], [8.939, 3.153, 13.717], [3.892, 2.138, 6.064], [4.679, 3.568, 8.076], [0.535, 7.675, 8.421], [0.061, 2.708, 6.612], [8.5, 3.746, 12.306], [7.195, 4.681, 6.114], [7.486, 8.92, 6.701], [1.434, 8.998, 8.665], [0.747, 5.16, 5.602], [5.271, 2.116, 15.616], [3.81, 9.864, 6.241], [4.33, 6.958, 12.759], [5.922, 0.082, 10.423], [6.844, 9.215, 14.606], [2.464, 1.775, 12.634], [7.202, 4.192, 7.652], [10.064, 4.243, 6.263], [6.116, 4.268, 11.306], [3.694, 6.133, 11.521], [5.148, 2.332, 9.004], [7.341, 6.294, 6.053], [0.371, 0.977, 8.868], [4.833, 3.386, 11.634], [2.27, 0.122, 10.537], [2.702, 7.331, 5.729], [9.688, 4.899, 7.714], [8.979, 2.593, 8.688], [5.714, 4.137, 5.636], [2.235, 6.808, 11.302], [3.597, 4.486, 11.949], [8.281, 4.89, 9.985], [9.943, 1.676, 7.736], [6.597, 8.727, 12.117], [5.21, 1.019, 8.017], [4.102, 9.97, 12.333], [10.019, 0.617, 23.361], [2.751, 8.582, 17.343], [5.418, 7.368, 18.082], [1.27, 3.01, 21.345], [3.023, 4.428, 21.826], [1.27, 1.765, 22.933], [8.276, 7.01, 22.936], [6.562, 1.789, 17.29], [6.522, 4.429, 21.826], [6.515, 8.732, 16.434], [0.412, 5.135, 17.059], [8.604, 7.73, 19.29], [1.205, -0.095, 18.014], [3.754, 6.846, 17.049], [8.332, 8.599, 17.547], [8.281, 8.259, 21.354], [2.829, 10.306, 15.318], [1.272, 5.538, 21.546], [10.023, 9.674, 21.839], [1.274, 8.26, 21.353], [4.93, 8.853, 19.24], [2.738, 5.653, 15.739], [10.026, 8.306, 23.315], [3.021, 8.308, 23.309], [8.271, 1.763, 22.931], [3.02, 3.06, 23.301], [2.6, 2.131, 16.455], [8.229, 3.772, 19.111], [10.02, 3.059, 23.306], [4.771, 0.29, 21.542], [10.535, 7.031, 19.163], [9.425, 9.082, 13.672], [6.729, 9.282, 19.748], [4.586, 7.878, 15.485], [3.575, 3.752, 15.747], [1.108, 5.328, 18.956], [4.773, 5.542, 21.538], [4.879, 1.97, 18.391], [6.519, 3.059, 23.297], [2.783, 4.27, 19.7], [3.02, 9.676, 21.835], [0.8, 5.362, 15.141], [3.026, 5.865, 23.354], [5.219, 4.338, 14.552], [8.274, 0.286, 21.547], [2.548, 6.747, 18.814], [7.478, 2.514, 14.331], [10.129, 0.465, 15.807], [3.021, 0.62, 23.357], [10.074, 4.254, 19.712], [1.269, 0.288, 21.548], [4.769, 3.016, 21.342], [6.521, 9.677, 21.834], [4.293, 4.653, 17.425], [6.523, 5.866, 23.353], [1.308, 7.36, 14.266], [8.277, 3.01, 21.345], [8.274, 5.539, 21.542], [3.054, 0.2, 17.181], [4.592, 3.697, 19.188], [4.77, 1.766, 22.927], [4.774, 7.012, 22.932], [10.022, 5.864, 23.358], [10.023, 4.425, 21.83], [8.252, 5.868, 18.506], [1.273, 7.011, 22.937], [7.507, 0.276, 16.492], [6.524, 8.308, 23.306], [5.071, 10.016, 17.519], [4.772, 8.264, 21.35], [6.519, 0.619, 23.355], [1.43, 8.629, 19.065], [6.416, 4.274, 19.749], [6.94, 6.83, 15.746], [8.189, 1.78, 18.608], [3.101, 9.603, 19.745], [9.447, 0.114, 17.789], [8.552, 9.042, 11.838], [8.343, 5.527, 16.386], [8.481, 0.278, 14.517], [9.495, 4.181, 14.836], [1.283, 1.257, 14.648], [10.205, 7.354, 12.191], [7.403, 3.654, 17.157], [6.291, 7.223, 13.711], [9.944, 9.385, 19.626], [3.086, 8.571, 14.053], [1.809, 3.705, 14.434], [1.804, 3.58, 12.413], [9.888, 1.872, 13.588], [0.597, 4.889, 11.722]]}, "run_times": ["melt and quench of 2 cells with the learned potential PET-MAD, 64 runs (163 atoms): 2,110 to 5,695 s each on 4 vCPUs (AMD EPYC, Intel Xeon).", "r²SCAN relaxation in VASP, 128 runs (163 atoms): 940 to 15,876 s each on 16 vCPUs (AMD EPYC, Intel Xeon).", "HSE06 single point in VASP, 4 runs (163 atoms): 1,570 to 2,206 s each on 16 vCPUs (AMD EPYC)."]}